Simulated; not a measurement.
{"formula": "FeTiTaO6", "space_group": "P4_2nm", "property": "refractive index and optical absorption", "method": {"name": "r²SCAN+U by independent particles, moved to HSE06's gap, without excitons, local fields, phonons or spin–orbit coupling", "program": "dft", "known_error": "We have no test on magnets, and in our tests on 54 other crystals with direct gaps over 1.2 eV, it missed the refractive index measured below the gap by 3% on average."}, "notes": ["In a magnet one shift for all transitions is crude, and those within an ion's own shell, which colour many such crystals, are missing.", "The onsets share the error of HSE06's gap. In our tests on 44 magnetic insulators of 3d metals, HSE06 missed the measured gap, mostly an edge of absorption, by 0.7 eV on average, and was usually too wide.", "The remaining notes are on the crystal's structure and ground state.", "In our tests on oxides, the gap in r²SCAN with a U missed measured ones by 0.5 eV on average, and was about as often too wide as too narrow.", "r²SCAN+U can choose the wrong magnetic order, or give one to a crystal that really has none."], "caution": "Some of these results are doubtful; see the notes after them.", "values": {"refractive_index_at_long_wavelengths": 2.31, "electronic_permittivity": 5.35, "refractive_index_at_589_nm": 2.42, "refractive_index_at_589_nm_by_polarisation": {"across c": 2.37, "along c": 2.5}, "birefringence_at_long_wavelengths": 0.119, "birefringence_at_589_nm": 0.125, "abbe_number": 17, "onset_of_direct_absorption_at_1_per_μm_eV": 3.75, "onset_above_band_gap_eV": 0.31, "onset_of_direct_absorption_at_10_per_μm_eV": 4.07, "direct_absorption_at_589_nm_per_μm": 0, "efficiency_of_an_ideal_solar_cell_0.5_μm_thick_by_direct_absorption_percent": 0.6}, "structure": {"cell": {"a": 4.654, "c": 9.057}, "sites": [["Fe", "2a", 0, 0, 0], ["Ti", "2a", 0, 0, 0.3319], ["Ta", "2a", 0, 0, 0.6661], ["O", "4c", 0.1928, 0.1928, 0.4977], ["O", "4c", 0.1971, 0.1971, 0.1698], ["O", "4c", 0.2004, 0.2004, 0.8282]], "relaxed_in": "r²SCAN+U (U = 2.5 eV on Fe and 1.4 eV on Ti)", "starting_structure": "a calculated one from the Materials Project"}, "ground_state": {"method": "r²SCAN+U", "program": "dft", "energy_above_hull_meV_per_atom": 14, "magnetic_order": "antiferromagnetic"}, "notes_on_the_results": {"notes": ["Every transition is moved up by 1.02 eV, which makes the least direct gap 3.46 eV, as in HSE06. The band gap in HSE06 is 3.44 eV, and without phonons nothing is absorbed between the two.", "The transition across r²SCAN+U's least direct gap is forbidden or nearly so: its Kane energy 2|p|²/m is under 0.01 eV. The first transition at that point whose mean Kane energy is 1 eV or more lies 1.66 eV higher.", "Some polarisation reaches 1 per μm at 3.67 eV, and at 3.77 eV all of them do, a spread of 0.10 eV. By axis, it is first reached at 3.77 eV across c and 3.67 eV along c.", "Up to 10 eV, the mean ε₂, smoothed, has peaks of 6.9 at 4.6 eV, 7.0 at 5.5 eV and 6.2 at 7.2 eV.", "The order of its spins splits polarisations that the given structure makes alike, so the spread of the onsets is unsure, and the birefringence may owe something to that order."]}, "run_times": {"this_property": ["HSE06 single point with band energies (36 atoms, 45 k-points, bands at 10 k-points, spin-polarised): 3.0 min on 32 vCPUs (AMD EPYC).", "r²SCAN+U single point with independent-particle optics, 2 runs (36 atoms, 96 k-points, spin-polarised): 95 s (1 k-point for the optics, 108 empty bands) and 47 min (152 empty bands) on 16 vCPUs (AMD EPYC).", "Together these used 15 vCPU-hours."]}}